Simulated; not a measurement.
{"formula": "Cs3B6H12S4Br", "space_group": "P6_3mc", "property": "effective masses", "method": {"name": "r²SCAN without spin–orbit coupling or phonons, as the bare bands' conductivity masses, averaged over each edge's carriers at 300 K", "program": "The DFT code and BoltzTraP2 26.3.1", "known_error": "We have no test on bands as narrow as its holes', whose masses depend strongly on the functional, and whose real carriers often hop as small polarons, while in our tests the electrons' masses of 12 semiconductors were 8% off HSE06's."}, "notes": ["A carrier's mass is the harmonic mean over directions.", "The distance to the next band is the least at one k-point, among the states within 0.1 eV of the edge.", "Coordinates of k are in the reciprocal axes of the conventional cell.", "The remaining notes are on the crystal's structure and ground state.", "The gap in r²SCAN is typically 20 to 30% too narrow, by our tests."], "caution": "Some of these results are doubtful; see the notes after them.", "values": {"electron_mass_mₑ": 1.9, "electron_masses_by_direction_mₑ": {"in the ab plane": 2.0, "along c": 1.9}, "electron_density_of_states_mass_mₑ": 6.1, "effective_density_of_conduction_states_at_300_K_per_cm3": 3.8e+20, "conduction_bottom_at": "near k = (0.17, 0, 0.33)", "distance_to_the_next_conduction_band_eV": 0.0, "hole_mass_mₑ": 14, "hole_masses_by_direction_mₑ": {"in the ab plane": 17, "along c": 9.5}, "hole_density_of_states_mass_mₑ": 13, "effective_density_of_valence_states_at_300_K_per_cm3": 1.2e+21, "valence_top_at": "M", "distance_to_the_next_valence_band_eV": 0.0}, "structure": {"cell": {"a": 10.479, "c": 8.735}, "sites": [["Cs", "6c", 0.159, 0.841, 0], ["B", "6c", 0.2349, 0.7651, 0.3727], ["B", "6c", 0.432, 0.568, 0.662], ["H", "6c", 0.4297, 0.5703, 0.8003], ["H", "6c", 0.4939, 0.5061, 0.6113], ["H", "12d", 0.1089, 0.4107, 0.329], ["S", "2b", "1/3", "2/3", 0.2904], ["S", "6c", 0.2311, 0.7689, 0.5925], ["Br", "2a", 0, 0, 0.2528]], "relaxed_in": "r²SCAN", "starting_structure": "a calculated one from the Materials Project"}, "ground_state": {"method": "r²SCAN", "program": "dft", "energy_above_hull_meV_per_atom": 0, "magnetic_order": "none"}, "notes_on_the_results": {"notes": ["HSE06 puts the conduction bottom at Γ, so the electrons' masses may differ from these."]}, "run_times": {"this_property": ["r²SCAN single point with band energies, 7 runs (52 atoms, 3×3×3 k-mesh): from 16 s (bands at 1 k-point) to 3.0 min (bands at 320 k-points) on 16 vCPUs (AMD EPYC), summing to 11 min.", "BoltzTraP2, band interpolation and Boltzmann transport (52 atoms, 20 bands, 337 irreducible k-points): 10 s on 4 vCPUs (Intel Xeon).", "Together these used 2.9 vCPU-hours."]}}